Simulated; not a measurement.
{"formula": "C8H12CuN6O8", "space_group": "P2_1/c", "property": "effective masses", "method": {"name": "r²SCAN+rVV10 without spin–orbit coupling or phonons, as the bare bands' conductivity masses, averaged over each edge's carriers at 300 K", "program": "The DFT code and BoltzTraP2 26.3.1"}, "notes": ["A carrier's mass is the harmonic mean over directions.", "The distance to the next band is the least at one k-point, among the states within 0.1 eV of the edge.", "The moments are held in their order, which a real crystal may have lost at 300 K. Another order, even of nearly the same energy, can halve or double a heavy mass.", "Values are capped at 50 mₑ. A heavier mass is only rough, and the interpolation's noise can make it far too light.", "Coordinates of k are in the reciprocal axes of the conventional cell.", "The remaining notes are on the crystal's structure and ground state.", "Without a U, the gap in r²SCAN+rVV10 of a compound with moments on an open d shell can be several times too narrow.", "r²SCAN+rVV10 can choose the wrong magnetic order, or give one to a crystal that really has none."], "caution": "Some of these results are doubtful; see the notes after them.", "structure": {"cell": {"a": 7.215, "b": 13.98, "c": 7.082, "beta": 115.58}, "sites": [["Cu", "2a", 0, 0, 0], ["C", "4e", 0.029, 0.1967, 0.8875], ["C", "4e", 0.3133, 0.2168, 0.4331], ["C", "4e", 0.3406, 0.1194, 0.0216], ["C", "4e", 0.4362, 0.2031, 0.0082], ["O", "4e", 0.1311, 0.5759, 0.3572], ["O", "4e", 0.2452, 0.0187, 0.6012], ["O", "4e", 0.2657, 0.6316, 0.0331], ["O", "4e", 0.2905, 0.522, 0.8277], ["N", "4e", 0.1096, 0.2207, 0.3693], ["N", "4e", 0.1374, 0.1168, 0.9636], ["N", "4e", 0.2673, 0.5457, 0.9871], ["H", "4e", 0.0398, 0.6273, 0.2642], ["H", "4e", 0.1351, 0.6927, 0.6608], ["H", "4e", 0.1746, 0.5387, 0.2629], ["H", "4e", 0.3762, 0.1475, 0.4242], ["H", "4e", 0.4249, 0.0538, 0.084], ["H", "4e", 0.4, 0.7053, 0.4432]], "relaxed_in": "r²SCAN+rVV10", "starting_structure": "a measured one from the Crystallography Open Database"}, "values": {"electron_mass_mₑ": "over 50", "electron_masses_by_direction_mₑ": {"along a": "over 50", "normal to the ab plane": "over 50", "along b": "over 50"}, "electron_density_of_states_mass_mₑ": 18, "effective_density_of_conduction_states_at_300_K_per_cm3": 1.9e+21, "conduction_bottom_at": "zone-boundary point k = (0.5, 0.5, −0.5)", "distance_to_the_next_conduction_band_of_its_spin_eV": 0.98, "hole_mass_mₑ": 26, "hole_masses_by_direction_mₑ": {"at 2° from [101]": 12, "along b": 41, "along [10−1]": "over 50"}, "hole_density_of_states_mass_mₑ": 11, "effective_density_of_valence_states_at_300_K_per_cm3": 9.8e+20, "valence_top_at": "zone-boundary point k = (0, 0.5, 0.5)", "distance_to_the_next_valence_band_of_its_spin_eV": 0.0}, "ground_state": {"method": "r²SCAN+rVV10", "program": "dft", "energy_above_hull_meV_per_atom": 413, "magnetic_order": "antiferromagnetic", "kind_of_order_is_decided_in_this_method": false}, "notes_on_the_results": {"notes": ["Electrons, whose edge lies at the zone-boundary point k = (0.5, 0.5, −0.5): 52 mₑ along a, 2600 normal to the ab plane and 4900 along b, with a harmonic mean of 150. Their density-of-states mass, with all bands and valleys, is 17.7 mₑ. At the edge's own wavevector, the next band of its spin lies 1.05 eV higher. Among the states within 0.1 eV of the edge, that vertical distance falls to about 0.98 eV.", "Holes, whose edge lies at the zone-boundary point k = (0, 0.5, 0.5): 12.2 mₑ at 2° from [101], 40.8 along b and 130 along [10−1], with a harmonic mean of 26.3. Their density-of-states mass, with all bands and valleys, is 11.5 mₑ. At the edge's own wavevector, the next band of its spin lies 0.07 eV lower. Among the states within 0.1 eV of the edge, that vertical distance falls to zero.", "HSE06 puts the conduction bottom at zone-boundary point k = (0.5, 0, 0), so the electrons' masses may differ from these.", "HSE06 puts the valence top at zone-boundary point k = (0.5, 0, 0), so the holes' masses may differ from these.", "The gap of these bands, 1.97 eV, is well under HSE06's, 4.37, but HSE06 can overstate the gaps of such compounds, so either may be the nearer.", "The remaining notes are on the crystal's structure and ground state.", "Its volume ends 7% smaller than in the measured structure from which it began. The calculation leaves out thermal and zero-point expansion.", "The magnetic order is undecided, since the lowest states are too close to rank with confidence. The spins lie 7.1 Å or more apart and hardly couple, so they would be paramagnetic at all but the lowest temperatures.", "The gap depends on the order: in r²SCAN+rVV10 and on the same k-points, another state, with a net moment of 1.0 μB per formula unit, has a gap that is 0.06 eV narrower."], "on_the_method": {"known_error": "We have no test on magnets or on crystals of molecules or on bands as narrow as its electrons' and holes', whose masses depend strongly on the functional, and whose real carriers often hop as small polarons."}}, "run_times": {"this_property": ["r²SCAN+rVV10 single point with band energies, 4 runs (70 atoms, 60 k-points, spin-polarised): from 1.7 min (bands at 50 k-points) to 4.3 min (bands at 320 k-points) on 16 vCPUs (Intel Xeon), summing to 11 min.", "BoltzTraP2, band interpolation and Boltzmann transport (70 atoms, 14 bands, 66 irreducible k-points): 5 s on 4 vCPUs (Intel Xeon).", "Together these used 3.1 vCPU-hours."]}}